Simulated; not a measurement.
{"formula": "CuNi3Sn2S8", "space_group": "Imm2", "property": "Bader charges", "method": {"name": "r²SCAN, with Bader's analysis of the density", "program": "our DFT code", "known_error": "In our tests on over 100 crystals, our DFT code's and VASP's mean charges of an element differed by 0.01 e in the median, and by about 0.3 e at most, in perchlorates, where our DFT code's match a calculation with all the electrons."}, "notes": ["Sites are numbered by element in the order of the structure's list, and are given only where an element's atoms differ by 0.05 e or more.", "A Bader charge is not an oxidation state: in a salt it's usually smaller, and in an alloy it also counts how the atoms share the space.", "Our own script averages the atoms' charges, and gives any maximum of the density on a bond between two like atoms of a non-metal or metalloid to those atoms.", "Electrons between the atoms, as in an electride, count as an atom's unless the density has a maximum there.", "The values leave out spin–orbit coupling.", "The remaining notes are on the crystal's structure and ground state.", "Without a U, r²SCAN can turn an insulating sulfide or selenide with moments into a metal, as r²SCAN did GaV₄S₈ in our tests, though most such metals had no gap in HSE06 either.", "r²SCAN can give a metal moments that are too large, or that the real one lacks, and can choose the wrong order."], "caution": "The crystal's structure or ground state is in some doubt; see the notes after the results.", "values": {"mean_charges_e": {"Cu": 0.61, "Ni": 0.8, "Sn": 1.67, "S": -0.8}, "charges_of_unlike_sites_e": {"Ni1": 0.72, "Ni2": 0.84, "S1": -0.84, "S2": -0.82, "S3": -0.75, "S4": -0.77}, "mean_basin_volumes_Å3": {"Cu": 13.9, "Ni": 11.3, "Sn": 14.2, "S": 22.3}}, "structure": {"cell": {"a": 7.032, "b": 7.222, "c": 10.03}, "sites": [["Cu", "2a", 0, 0, 0], ["Ni", "2b", 0, 0.5, 0.2766], ["Ni", "4c", 0.2513, 0, 0.3866], ["Sn", "4d", 0, 0.2512, 0.6388], ["S", "4c", 0.246, 0, 0.1492], ["S", "4c", 0.258, 0, 0.6262], ["S", "4d", 0, 0.2261, 0.3853], ["S", "4d", 0, 0.274, 0.8881]], "relaxed_in": "r²SCAN", "starting_structure": "a calculated one from the Materials Project"}, "ground_state": {"method": "r²SCAN", "program": "our DFT code", "energy_above_hull_meV_per_atom": 42, "magnetic_order": "ferrimagnetic", "kind_of_order_is_decided_in_this_method": false}, "notes_on_the_results": {"notes": ["The remaining notes are on the crystal's structure and ground state.", "The magnetic order is undecided, since the lowest states are too close to rank with confidence."]}, "run_times": {"this_property": ["Our DFT code, r²SCAN single point with Bader charges (14 atoms, 384 k-points, spin-polarised): 67 s on 16 vCPUs (AMD EPYC)."]}}